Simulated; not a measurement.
{"formula": "CdS2", "space_group": "Pa-3", "property": "electric field gradients and quadrupole couplings", "method": {"name": "r²SCAN", "program": "dft", "known_error": "In our tests on 74 crystals, 83 quadrupole couplings of various elements lay typically 10% from the measured ones, and within 25% four times in five, though small ones can be far off."}, "notes": ["The gradients are for atoms at rest. Vzz is the tensor's principal value of largest size. A coupling is the size of eQVzz/h, for the isotope's tabulated quadrupole moment Q (Stone, IAEA, INDC(NDS)-0833, 2021).", "The remaining notes are on the crystal's structure and ground state.", "The gap in r²SCAN is typically 20 to 30% too narrow, by our tests."], "structure": {"cell": {"a": 6.346}, "sites": [["Cd", "4a", 0, 0, 0], ["S", "8c", 0.4054, 0.4054, 0.4054]], "relaxed_in": "r²SCAN", "starting_structure": "a calculated one from the Materials Project"}, "values": {"sites": {"Cd": {"Vzz_1e21_V_per_m2": 0.86, "asymmetry": 0.0}, "S": {"Vzz_1e21_V_per_m2": 24.0, "asymmetry": 0.0, "Vzz_axis": "along ⟨111⟩ (towards a neighbouring S)", "isotope": "33S", "quadrupole_coupling_size_MHz": 40.3, "highest_NQR_line_MHz": 20.2}}}, "ground_state": {"method": "r²SCAN", "program": "dft", "energy_above_hull_meV_per_atom": 51, "magnetic_order": "none"}, "notes_on_the_results": {"notes": ["Among the atoms of S, Vzz lies along 4 different directions.", "By Löwdin's projections, S's p orbital along the axis of Vzz holds 1.08 electrons, and the two across it 1.80 each on average. These counts move charge from anions to cations, so they compare only between sites with like neighbours, and to about 0.03 electron. In our tests such counts followed large changes of a gradient, but not always those of about 10%."]}, "run_times": {"this_property": ["r²SCAN single point with electric field gradients (12 atoms, 250 k-points): 8 s on 4 vCPUs (AMD EPYC).", "r²SCAN single point (12 atoms, 250 k-points): 9 s on 4 vCPUs (AMD EPYC).", "Together these used 68 vCPU-seconds."]}}